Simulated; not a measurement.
{"material": "amorphous Si₇₃Al₂₇ oxynitride with 63% N", "nominal_atomic_percent": {"Al": 11.17, "N": 36.95, "O": 21.7, "Si": 30.19}, "how_its_cells_were_made": "The learned potential PET-MAD-S 1.6 cooled 6 melts of about 100 atoms (starting temperature 3900 to 4200 K) at 86 to 93 K/ps, with its pressure corrected to DFT's, to 45% of their starting temperature, and then to 300 K in a few ps. VASP, in r²SCAN+rVV10 without spin, then relaxed each glass's atoms and volume at 0 K. Springs kept the hot anions from pairing. So fast a quench leaves more disorder than a real glass has, and the composition may really crystallise or unmix.", "cells": 6, "density": {"method": "The volume that VASP's r²SCAN+rVV10 gave after the learned potential's quench.", "known_error": "It was 4% from the measured density (root mean square) in 45 oxide glasses and dense films.", "g_per_cm3": 2.98}, "thermal_conductivity": {"method": "Calculated by the harmonic theory of Allen and Feldman, in r²SCAN+rVV10 without spin, by our plane-wave PAW DFT code. That relaxed each cell's atoms again at its volume, to 0.003 eV/Å, and found its force constants by perturbation theory, at 500 eV and Γ. They were interpolated to 4×4×4 wavevectors, with the long-ranged forces of the Born charges. A mode's diffusivity sums its couplings to the others by the heat flux, and we gave that sum's delta function a Gaussian's standard deviation of 1.6 to 1.8 meV, which is four spacings of the lower half of the modes. The modes have Bose–Einstein statistics, and the structure is frozen at every temperature. Anharmonicity, the long free paths of sound waves, any electrons' heat and a film's interfaces are left out.", "known_error": "It usually reads low, and it failed its check on films. For about 55 bulk oxide glasses at room temperature, it gave a median 0.8 of the measured value, and 0.65 to 1.1 for eight in ten. About a quarter of those were measured as diffusivities, which we multiplied by our own heat capacities. For 19 oxide and nitride films the median was 0.8 too, but that range was 0.5 to 1.6, and it predicted the changes between one laboratory's films no better than assuming none. In–Zn and In–Ga–Zn oxides read 0.45 to 0.75, and no oxide of Hf or Zr could be checked. Other temperatures are nearly unchecked, and the cold values can be much lower still, as Si₃N₄'s was at 100 K.", "numerical_tests": "In tests on three to fourteen oxide cells each, other k-points, a higher cutoff or HSE06 moved the value at 300 K by under 2%. Twice the atoms moved Al₂O₃'s by 2%, and SiO₂'s by −1 ± 8%. VASP's force constants, with our own sum, agreed within 3% in two cells.", "cautions": ["Some of these results are doubtful; see the notes after them."], "at_300_k_w_per_m_k": 1.33, "its_standard_error_over_the_cells": 0.03, "by_cell_at_300_k_w_per_m_k": {"1": 1.42, "2": 1.2, "3": 1.28, "4": 1.34, "5": 1.37, "6": 1.36}, "thermal_diffusivity_at_300_k_mm2_per_s": 0.623, "by_temperature_w_per_m_k": {"100 K": 0.493, "150 K": 0.793, "200 K": 1.02, "250 K": 1.2, "300 K": 1.33, "400 K": 1.5, "500 K": 1.61, "600 K": 1.68}, "notes_on_the_results": {"cautions": ["In every cell, halving or doubling the Gaussian changes the value at 100 K by 10 to 16%."]}}, "minimum_thermal_conductivity": {"method": "Cahill and Pohl's formula, for comparison, with the speeds of sound from Voigt's averages of VASP's r²SCAN+rVV10 elastic constants. For those a learned potential proposed how the ions follow a strain.", "known_error": "For about 75 oxides and nitrides, the value at 300 K was a median 1.0 times the measured one, and 0.7 to 1.6 for eight in ten. Such cells' Young's moduli average about a fifth under the measured ones, so the speeds are probably a tenth low.", "longitudinal_and_transverse_speeds_km_per_s": [9.11, 5.19], "at_300_k_w_per_m_k": 1.5, "at_high_temperature_w_per_m_k": 2.2}, "thermodynamics": {"method": "Our harmonic sums over the same r²SCAN+rVV10 modes of our DFT code, at constant volume.", "known_error": "They weren't checked against measurements. They leave out anharmonicity, expansion, the glass transition and the configurational entropy.", "heat_capacity_j_per_g_k": {"100 K": 0.184, "150 K": 0.341, "200 K": 0.485, "250 K": 0.61, "300 K": 0.715, "400 K": 0.869, "500 K": 0.971, "600 K": 1.04}, "vibrational_entropy_at_300_k_j_per_k_and_mole_of_atoms": 11.1, "zero_point_energy_mev_per_atom": 106.0}, "vibrations": {"method": "Our sums over the same harmonic r²SCAN+rVV10 modes and Allen–Feldman diffusivities of our DFT code, with the cells pooled. A participation ratio is 1 where all atoms share a mode's energy equally.", "known_error": "They weren't checked against measurements. In four cells of various glasses, VASP's wavenumbers agreed within about 5 cm⁻¹ (root mean square). So small a cell describes the lowest band poorly, and overstates a localised mode's participation ratio.", "columns": ["per cent of the modes", "their mean diffusivity in mm²/s", "per cent of the conductivity at 300 K", "their mean participation ratio at Γ", "per cent of the infrared intensity at Γ, by the Born charges of every cell"], "by_wavenumber_per_cm": {"0 to 100": [1.3, 2.158, 7.6, 0.25, 0.1], "100 to 200": [8.2, 0.917, 20.0, 0.45, 0.8], "200 to 300": [12.7, 0.738, 23.2, 0.47, 1.8], "300 to 400": [13.8, 0.66, 20.2, 0.48, 4.4], "400 to 500": [11.7, 0.542, 12.2, 0.47, 7.5], "500 to 600": [9.5, 0.474, 7.2, 0.42, 7.4], "600 to 700": [8.5, 0.359, 4.0, 0.37, 8.4], "700 to 800": [8.2, 0.217, 1.9, 0.27, 16.1], "800 to 900": [8.6, 0.219, 1.5, 0.23, 20.6], "900 to 1000": [7.5, 0.239, 1.1, 0.21, 17.2], "1000 to 1100": [6.3, 0.244, 0.7, 0.17, 9.9], "1100 to 1200": [3.2, 0.229, 0.3, 0.1, 5.1], "1200 to 1300": [0.6, 0.09, 0.0, 0.02, 0.7]}}, "dielectric_response": {"method": "Perturbation theory in r²SCAN+rVV10 by our DFT code, on a shifted 2×2×2 mesh, with the ions' part from the harmonic modes at Γ. One soft mode can dominate that part in a cell, so these are medians over every cell.", "known_error": "These weren't themselves checked against measurements. In 356 oxide cells both constants were a median 2% above those of a method in VASP, whose static constant erred by about 25% against measured oxides. That one was 1.6 to 1.8 times too high for five of nine films with much La or Zr, and only 0.4 to 0.6 of the four highest measured constants, those of Nb₂O₅, SrTa₂O₆, LaLuO₃ and a bismuth borate.", "electronic_dielectric_constant": 3.54, "static_dielectric_constant": 7.91, "mean_born_charges_e": {"Al": 2.85, "N": -2.32, "O": -1.96, "Si": 3.21}}, "run_times": ["r²SCAN+rVV10 relaxation, perturbation theory with a field and Allen–Feldman sums in our DFT code, 6 runs (99 to 104 atoms): 234 to 455 s each on 16 vCPUs (AMD EPYC)."]}